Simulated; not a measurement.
{"formula": "LiLa(CN2)2", "space_group": "P2_1/m", "property": "infrared spectrum", "method": {"name": "r²SCAN, from the harmonic vibrations at Γ and the Born charges", "program": "dft", "known_error": "In our tests of r²SCAN on 200 measured infrared and Raman lines of 41 crystals, half of the frequencies were within 1.6% and nine in ten within 7%, soft ones worst, but no intensity was compared with a measurement."}, "notes": ["By symmetry, the optical modes are 16Ag + 8Bg, seen in Raman spectra alone; and 7Au + 14Bu, seen in infrared spectra alone.", "Only a few kinds of bond are examined in naming a mode's motion, so it may also stretch others.", "The lines are at their harmonic, transverse frequencies. Stability away from Γ wasn't calculated. Intensities are areas, averaged over directions and for a mole of the formula as it's written. A relative one has the largest as 100, and is null where symmetry forbids the line. Brackets give the direction of the field that is absorbed. Only the main shares of the kinetic energy are given.", "The remaining notes are on the crystal's structure and ground state.", "The gap in r²SCAN is typically 20 to 30% too narrow, by our tests."], "values": {"infrared_active_lines": 21, "strongest_line_cm-1": 2054, "its_intensity_km_per_mol": 5008, "total_intensity_km_per_mol": 9068, "highest_polar_longitudinal_frequency_cm-1": 2201, "lines": [{"frequency_cm-1": 67, "symmetry": "Bg", "relative_intensity": null, "raman_active": true, "kinetic_energy": "La 75%, N 21%"}, {"frequency_cm-1": 76, "symmetry": "Ag", "relative_intensity": null, "raman_active": true, "kinetic_energy": "La 77%, N 18%"}, {"frequency_cm-1": 141, "symmetry": "Bu (⊥ b)", "relative_intensity": 0, "raman_active": false, "kinetic_energy": "N 59%, C 25%", "motion": "shifts CN₂ groups"}, {"frequency_cm-1": 146, "symmetry": "Au (∥ b)", "relative_intensity": 0, "raman_active": false, "kinetic_energy": "N 58%, C 21%", "motion": "shifts CN₂ groups"}, {"frequency_cm-1": 150, "symmetry": "Ag", "relative_intensity": null, "raman_active": true, "kinetic_energy": "La 73%, N 18%"}, {"frequency_cm-1": 164, "symmetry": "Ag", "relative_intensity": null, "raman_active": true, "kinetic_energy": "N 69%, La 18%", "motion": "turns CN₂ groups"}, {"frequency_cm-1": 168, "symmetry": "Bg", "relative_intensity": null, "raman_active": true, "kinetic_energy": "N 58%, La 18%, Li 17%"}, {"frequency_cm-1": 177, "symmetry": "Bu (⊥ b)", "relative_intensity": 8, "raman_active": false, "kinetic_energy": "N 40%, La 37%, C 16%"}, {"frequency_cm-1": 180, "symmetry": "Au (∥ b)", "relative_intensity": 5, "raman_active": false, "kinetic_energy": "N 51%, La 27%, C 20%", "motion": "shifts CN₂ groups"}, {"frequency_cm-1": 191, "symmetry": "Ag", "relative_intensity": null, "raman_active": true, "kinetic_energy": "N 77%", "motion": "stretches La–N"}, {"frequency_cm-1": 218, "symmetry": "Bu (⊥ b)", "relative_intensity": 10, "raman_active": false, "kinetic_energy": "N 54%, La 26%, C 20%", "motion": "shifts CN₂ groups"}, {"frequency_cm-1": 223, "symmetry": "Bg", "relative_intensity": null, "raman_active": true, "kinetic_energy": "N 74%, C 23%", "motion": "shifts CN₂ groups"}, {"frequency_cm-1": 234, "symmetry": "Bg", "relative_intensity": null, "raman_active": true, "kinetic_energy": "N 74%, C 23%", "motion": "shifts CN₂ groups"}, {"frequency_cm-1": 234, "symmetry": "Ag", "relative_intensity": null, "raman_active": true, "kinetic_energy": "N 61%, C 24%", "motion": "shifts CN₂ groups"}, {"frequency_cm-1": 245, "symmetry": "Bg", "relative_intensity": null, "raman_active": true, "kinetic_energy": "N 87%", "motion": "turns CN₂ groups"}, {"frequency_cm-1": 245, "symmetry": "Au (∥ b)", "relative_intensity": 1, "raman_active": false, "kinetic_energy": "N 93%", "motion": "turns CN₂ groups"}, {"frequency_cm-1": 253, "symmetry": "Ag", "relative_intensity": null, "raman_active": true, "kinetic_energy": "N 61%, C 27%", "motion": "shifts CN₂ groups"}, {"frequency_cm-1": 261, "symmetry": "Au (∥ b)", "relative_intensity": 2, "raman_active": false, "kinetic_energy": "N 90%", "motion": "turns CN₂ groups"}, {"frequency_cm-1": 284, "symmetry": "Ag", "relative_intensity": null, "raman_active": true, "kinetic_energy": "N 58%, C 31%", "motion": "shifts CN₂ groups"}, {"frequency_cm-1": 292, "symmetry": "Bu (⊥ b)", "relative_intensity": 1, "raman_active": false, "kinetic_energy": "N 77%, C 20%", "motion": "shifts CN₂ groups"}, {"frequency_cm-1": 307, "symmetry": "Bu (⊥ b)", "relative_intensity": 2, "raman_active": false, "kinetic_energy": "N 91%", "motion": "turns CN₂ groups"}, {"frequency_cm-1": 316, "symmetry": "Ag", "relative_intensity": null, "raman_active": true, "kinetic_energy": "N 85%", "motion": "turns CN₂ groups"}, {"frequency_cm-1": 368, "symmetry": "Bu (⊥ b)", "relative_intensity": 2, "raman_active": false, "kinetic_energy": "N 75%", "motion": "turns CN₂ groups"}, {"frequency_cm-1": 383, "symmetry": "Ag", "relative_intensity": null, "raman_active": true, "kinetic_energy": "Li 82%, N 16%"}, {"frequency_cm-1": 385, "symmetry": "Au (∥ b)", "relative_intensity": 3, "raman_active": false, "kinetic_energy": "Li 77%, N 17%"}, {"frequency_cm-1": 388, "symmetry": "Bu (⊥ b)", "relative_intensity": 4, "raman_active": false, "kinetic_energy": "Li 90%"}, {"frequency_cm-1": 393, "symmetry": "Bg", "relative_intensity": null, "raman_active": true, "kinetic_energy": "Li 77%, N 20%"}, {"frequency_cm-1": 437, "symmetry": "Bu (⊥ b)", "relative_intensity": 3, "raman_active": false, "kinetic_energy": "Li 74%, N 24%"}, {"frequency_cm-1": 454, "symmetry": "Ag", "relative_intensity": null, "raman_active": true, "kinetic_energy": "Li 84%"}, {"frequency_cm-1": 651, "symmetry": "Au (∥ b)", "relative_intensity": 1, "raman_active": false, "kinetic_energy": "C 68%, N 32%", "motion": "bends CN₂ groups"}, {"frequency_cm-1": 655, "symmetry": "Bu (⊥ b)", "relative_intensity": 0, "raman_active": false, "kinetic_energy": "C 68%, N 32%", "motion": "bends CN₂ groups"}, {"frequency_cm-1": 661, "symmetry": "Bg", "relative_intensity": null, "raman_active": true, "kinetic_energy": "C 67%, N 33%", "motion": "bends CN₂ groups"}, {"frequency_cm-1": 665, "symmetry": "Au (∥ b)", "relative_intensity": 1, "raman_active": false, "kinetic_energy": "C 67%, N 33%", "motion": "bends CN₂ groups"}, {"frequency_cm-1": 667, "symmetry": "Bu (⊥ b)", "relative_intensity": 3, "raman_active": false, "kinetic_energy": "C 65%, N 35%", "motion": "bends CN₂ groups"}, {"frequency_cm-1": 677, "symmetry": "Bg", "relative_intensity": null, "raman_active": true, "kinetic_energy": "C 66%, N 34%", "motion": "bends CN₂ groups"}, {"frequency_cm-1": 682, "symmetry": "Ag", "relative_intensity": null, "raman_active": true, "kinetic_energy": "C 65%, N 34%", "motion": "bends CN₂ groups"}, {"frequency_cm-1": 684, "symmetry": "Ag", "relative_intensity": null, "raman_active": true, "kinetic_energy": "C 64%, N 35%", "motion": "bends CN₂ groups"}, {"frequency_cm-1": 1300, "symmetry": "Bu (⊥ b)", "relative_intensity": 0, "raman_active": false, "kinetic_energy": "N 100%", "motion": "stretches C–N symmetrically"}, {"frequency_cm-1": 1310, "symmetry": "Ag", "relative_intensity": null, "raman_active": true, "kinetic_energy": "N 100%", "motion": "stretches C–N symmetrically"}, {"frequency_cm-1": 1318, "symmetry": "Bu (⊥ b)", "relative_intensity": 0, "raman_active": false, "kinetic_energy": "N 100%", "motion": "stretches C–N symmetrically"}, {"frequency_cm-1": 1326, "symmetry": "Ag", "relative_intensity": null, "raman_active": true, "kinetic_energy": "N 100%", "motion": "stretches C–N symmetrically"}, {"frequency_cm-1": 2017, "symmetry": "Ag", "relative_intensity": null, "raman_active": true, "kinetic_energy": "C 71%, N 29%", "motion": "stretches C–N antisymmetrically"}, {"frequency_cm-1": 2054, "symmetry": "Bu (⊥ b)", "relative_intensity": 100, "raman_active": false, "kinetic_energy": "C 72%, N 28%", "motion": "stretches C–N antisymmetrically"}, {"frequency_cm-1": 2054, "symmetry": "Ag", "relative_intensity": null, "raman_active": true, "kinetic_energy": "C 71%, N 29%", "motion": "stretches C–N antisymmetrically"}, {"frequency_cm-1": 2153, "symmetry": "Bu (⊥ b)", "relative_intensity": 33, "raman_active": false, "kinetic_energy": "C 70%, N 30%", "motion": "stretches C–N antisymmetrically"}]}, "structure": {"cell": {"a": 5.428, "b": 3.783, "c": 10.151, "beta": 101.09}, "sites": [["Li", "2e", 0.0952, 0.25, 0.3549], ["La", "2e", 0.5189, 0.25, 0.8062], ["C", "2e", 0.7201, 0.25, 0.4727], ["C", "2e", 0.9253, 0.25, 0.11], ["N", "2e", 0.1494, 0.25, 0.1597], ["N", "2e", 0.6982, 0.25, 0.066], ["N", "2e", 0.7061, 0.25, 0.3493], ["N", "2e", 0.7461, 0.25, 0.5945]], "relaxed_in": "r²SCAN", "starting_structure": "a calculated one from the Materials Project"}, "ground_state": {"method": "r²SCAN", "program": "dft", "energy_above_hull_meV_per_atom": 0, "magnetic_order": "none"}, "notes_on_the_results": {"notes": ["The Born charges, as means over directions and each element's atoms, are 0.97 for Li, 4.49 for La, 1.45 for C and −2.09 for N. A line's dipole needn't follow from the mean Born charges, since their principal values run from −0.19 to 5.16 for C and from −4.36 to −0.91 for N."]}, "run_times": {"this_property": ["r²SCAN DFPT Γ-point phonons, permittivity and Born charges with their ground state (16 atoms, 48 k-points, further k-points of its own for the field's response): 25 s on 16 vCPUs (AMD EPYC)."]}}